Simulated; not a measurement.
{"formula": "PtB", "space_group": "I4/mmm", "property": "surface energy and work function", "of": {"face": "(1 0 1)", "termination": "Pt, with B at 0.46 Å beneath it as cut"}, "method": {"name": "r²SCAN on a slab", "program": "dft", "known_error": "In our r²SCAN tests, work functions were 0.2 eV too low on average and up to 0.7 (37 faces of 16 crystals), and five elements' mean surface energies within 21% of measurement; compounds' are untested."}, "notes": ["The surface stress is rough: in our test on one face of a metal, it went from 0.8 to 1.9 N/m with the mesh and the thickness.", "The cut breaks 12.4 Pt–B (2.17 Å) and 12.4 Pt–Pt (2.70 Å) bonds per nm², for the two new faces together.", "The slab is bare and stoichiometric. A learned potential (PET-OMat) chose its cut and starting positions, from which r²SCAN relaxed it. A reconstruction may have been missed, and no other thickness was tried.", "The values leave out spin–orbit coupling."], "values": {"surface_energy_J_per_m2": 1.86, "work_function_eV": 4.86, "tensile_surface_stress_averaged_over_directions_N_per_m": -1.1, "outer_atoms_move_out_from_slab_middle_A": {"Pt": -0.22}}, "structure": {"cell": {"a": 3.817, "c": 7.508}, "sites": [["Pt", "4d", 0, 0.5, 0.25], ["B", "4e", 0, 0, 0.1137]], "relaxed_in": "r²SCAN", "starting_structure": "a calculated one from the Alexandria database", "slab": {"atoms": 20, "thickness_A": 17.0, "surface_cell": {"a": 3.82, "b": 4.62, "gamma": 114.4}}}, "ground_state": {"method": "r²SCAN", "program": "dft", "energy_above_hull_meV_per_atom": 0, "magnetic_order": "none"}, "run_times": {"this_property": ["The learned potential PET-OMat, first guess at the structure, which DFT may not use (4 atoms): 12 s on 4 vCPUs (AMD EPYC).", "The learned potential PET-OMat, screening and relaxations of candidate slabs, 3 runs (at most 112 atoms): from 24 s (1 face) to 2.4 min (12 faces) on 16 vCPUs (AMD EPYC), summing to 3.7 min.", "r²SCAN relaxation in a fixed cell, 3 runs (cell with vacuum, 5 steps): from 8 s (16 atoms, 100 k-points) to 27 s (28 atoms, 56 k-points) on 16 vCPUs, summing to 53 s.", "r²SCAN single point, 4 runs: from 19 s (16 atoms, 225 k-points, cell with vacuum) to 36 s (4 atoms, 3,960 k-points) on 4 vCPUs (AMD EPYC), summing to 1.8 min.", "r²SCAN single point, 2 runs (cell with vacuum): 16 s (20 atoms, 225 k-points) and 31 s (28 atoms, 132 k-points) on 16 vCPUs (AMD EPYC).", "Together these used 94 vCPU-minutes.", "These runs were for 3 cuts of its faces together."]}}